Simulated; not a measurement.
{"formula": "Ce(TeO3)2", "space_group": "P2_1/c", "property": "spin–orbit splittings at the band edges", "method": {"name": "r²SCAN with spin–orbit coupling", "program": "dft", "known_error": "In our tests on 11 semiconductors with no atom heavier than tellurium, r²SCAN's split-off energies were typically 5% under the measured ones (in Carrier and Wei, arXiv:cond-mat/0403409), while its gaps are usually too narrow, and its spin splittings have had only one test against measurement (Sakano et al., arXiv:1205.3005)."}, "notes": ["The bands, and so the gap, were made self-consistent with spin–orbit coupling, with no atom moved.", "The crystal has an inversion, which with time reversal keeps every level twofold, so no band's spins are split.", "Coordinates of k are in the reciprocal axes of the conventional cell.", "The remaining notes are on the crystal's structure and ground state.", "The gap in r²SCAN is typically 20 to 30% too narrow, by our tests.", "With spin–orbit coupling a gap in r²SCAN is usually too narrow, so it needn't be nearer the real one than the gap without."], "caution": "The crystal's structure or ground state is in some doubt; see the notes after the results.", "structure": {"cell": {"a": 7.077, "b": 11.184, "c": 8.532, "beta": 124.44}, "sites": [["Ce", "4e", 0.2443, 0.0915, 0.003], ["Te", "4e", 0.2264, 0.0783, 0.4585], ["Te", "4e", 0.3057, 0.7236, 0.5679], ["O", "4e", 0.0305, 0.0204, 0.707], ["O", "4e", 0.0632, 0.2227, 0.3841], ["O", "4e", 0.1133, 0.597, 0.5443], ["O", "4e", 0.3544, 0.0981, 0.3161], ["O", "4e", 0.4714, 0.7517, 0.3311], ["O", "4e", 0.5002, 0.5991, 0.5873]], "relaxed_in": "r²SCAN", "starting_structure": "a measured one from the Crystallography Open Database"}, "values": {"r²SCAN_gap_without_the_coupling_eV": 1.58, "r²SCAN_gap_with_the_coupling_eV": 1.46, "valence_top_at": "Γ", "conduction_bottom_at": "zone-boundary point k = (0, 0.5, 0.5)", "valence_spin_splitting_meV": 0, "valence_spin_splitting_coefficient_α_eV_Å": 0, "conduction_spin_splitting_meV": 0, "conduction_spin_splitting_coefficient_α_eV_Å": 0}, "ground_state": {"method": "r²SCAN", "program": "dft", "energy_above_hull_meV_per_atom": 0, "magnetic_order": "none"}, "notes_on_the_results": {"notes": ["Without the coupling, neither edge is a threefold level that lies clear of the other bands, so no split-off energy is given.", "The remaining notes are on the crystal's structure and ground state.", "The ground state's band edges weren't searched for again with spin–orbit coupling, so its gap with that may be too wide."]}, "run_times": {"this_property": ["r²SCAN+SOC single point with band energies (36 atoms, 20 k-points, with a search for the band edges over many further k-points): 40 s on 16 vCPUs (AMD EPYC)."]}}